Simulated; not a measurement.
{"formula": "Sc2Se", "space_group": "C2/m", "property": "orbital make-up of the electronic states", "method": {"name": "r²SCAN, with Löwdin's projections of the states", "program": "our DFT code", "known_error": "In our tests on 61 crystals, our DFT code and VASP agreed within 0.05 eV on a centre and 1 point on a share nine times in ten, but another choice of orbitals often changes a share by 10 to 60% of itself, and typically moves a centre by 0.1 eV, or by 0.3 for an early metal's d and 0.7 for a metal's p."}, "notes": ["Our DFT code projects the states on free atoms' orbitals, made orthogonal by Löwdin's method, and our own script averages over energy, so counts and shares are approximate.", "A shell's centre is the mean energy of the middle 80% of its filled states, over all its element's atoms, and its marks are the means around their 10% and 90% points. Its count includes its share of the bonds, so a formally empty shell has one too.", "Energies are from the Fermi level, and states are counted down to −17 eV. A shell may have gaps between its marks, so its centre is a mean and needn't be a level. Weight in a distant band can pull a mark far out, and the centre too.", "Densities of states are of both spins, and are converged to about 5%, except beside narrow peaks and in dips. Those at the Fermi level are averaged over about 0.1 eV, so beside a steep edge they take in its tail.", "The rest of the states lies in shells that aren't named, such as most elements' outer s, or in no orbital, as between the atoms. Most metals' empty p shells aren't projected on, so their neighbours' counts and shares take in part of that weight.", "The d shell of Sc is wide enough to take in part of the neighbours' states, so its weight in the filled states and at the Fermi level can be too high.", "These states are calculated without spin–orbit coupling, which would split Se 4p."], "caution": "The crystal's structure or ground state is in some doubt; see the notes after the results.", "structure": {"cell": {"a": 10.615, "b": 3.555, "c": 7.539, "beta": 118.88}, "sites": [["Sc", "4i", 0.0654, 0, 0.3421], ["Sc", "4i", 0.3506, 0, 0.9501], ["Se", "4i", 0.3345, 0, 0.3188]], "relaxed_in": "r²SCAN", "starting_structure": "a calculated one from the Alexandria database"}, "values": {"filled_shells": {"Sc 3d": {"electrons_per_atom": 2.0, "centre_eV": -1.36, "lower_mark_eV": -5.9, "upper_mark_eV": -0.2}, "Se 4p": {"electrons_per_atom": 4.7, "centre_eV": -4.78, "lower_mark_eV": -6.1, "upper_mark_eV": -3.1}}, "states_at_the_fermi_level_per_eV_per_atom": 0.66, "mean_states_per_eV_per_atom_in_ranges_from_the_fermi_level": {"−1.5 to 0 eV": 0.84, "−0.3 to 0 eV": 1.18, "0 to 0.3 eV": 0.49, "0 to 1.5 eV": 0.67}, "shares_at_the_fermi_level_percent": {"Sc 3d": 85, "Se 4p": 3, "the rest": 13}, "states_at_the_fermi_level_per_eV_per_atom_of_its_element": {"Sc 3d": 0.83, "Se 4p": 0.057}}, "ground_state": {"method": "r²SCAN", "program": "our DFT code", "energy_above_hull_meV_per_atom": 105, "magnetic_order": "none"}, "notes_on_the_results": {"notes": ["Within 1.5 eV of the Fermi level the density of states, per eV and atom and averaged over about 0.1 eV, is highest (1.38) at −0.25 eV. It stays above half of that from −0.78 to −0.03 eV. Within 1.5 eV of the Fermi level it is lowest (0.37) at −0.90 eV.", "The remaining notes are on the crystal's structure and ground state.", "Another structure of this formula, one built by analogy with a form of Sc₂Te, in space group Pnma, lies 79 meV per atom below the crystal."]}, "run_times": {"this_property": ["Our DFT code, r²SCAN single point with density of states (6 atoms, 11×11×11 k-mesh, 21×21×21 k-mesh for the density of states): 69 s on 16 vCPUs (AMD EPYC)."]}}